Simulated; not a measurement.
{"series": "H at one In vacancy (at In5, a vacancy of In) in a stack of amorphous HfO₂ on amorphous In₃GaZn₂O₈, by the number of passivating atoms", "what_changes": "the number of passivating atoms", "about": "These values are gathered from the members' own records, and the series may have further members that aren't given here. A pair of members is compared in the methods that have both. The methods disagree on it if two put it in opposite orders, each by more than any stated margin, and it's otherwise too close to tell if one is within that margin. Signs are counted likewise. A percentage is null where the mean size is within the margin. Agreement between methods doesn't show that they're right.", "quantities": [{"quantity": "the binding energy against the free atoms or radicals, in eV, with the Fermi level at mid-gap in amorphous In₃GaZn₂O₈", "methods_and_checks": ["Plane-wave PAW DFT, with waves that fade out about a cutoff of 510 eV and end at 561, the one k-point (¼, ¼, ¼) and 0.01 eV of Gaussian smearing. The meta-GGA r²SCAN and the screened hybrid HSE06 each relaxed all the atoms, at a fixed lattice. The learned potential PET-MAD proposed the forms. Each defect is in its lowest held charge, and a group such as OH is whole unless a note says otherwise. A layer's band edges are calculated apart, in the same functional on a k-mesh, and lined up by the potential at its inner atoms. They are the bulk material's, and lack a thin layer's confinement, though a monolayer's are those of the lone sheet. A crystal's have r²SCAN's shift from spin–orbit coupling, which nothing else has, and a glass's lie in the tails of its bands. Against 10 measured activation energies of H₂'s reaction with dangling bonds and of the H's loss, with zero-point terms, HSE06 was 0.35 eV off on average (16% of their size). That missed our marks, but beat predicting no change between like cases. The others' mean misses were: HISS 0.36 eV (17%), r²SCAN 0.39 eV (18%). At the Si and Ge of a channel, its barriers counted from H₂ in the gas were on average 0.33 eV too low (21%), and its energies to free an H atom 0.48 eV too high (18%). Some of the measured barriers count from H₂ dissolved in the oxide, which could move that first error by 0.1 eV (6%) either way. Those are all in Si, SiGe, SiC or SiO₂, and no other material's, passivant's or step's energy was checked. r²SCAN's anharmonic X–H stretches were on average 2.6% from 12 measured ones, some of them on free surfaces. That failed our check, as it did no better between like cases than predicting no change. Against 10 measured levels of dangling bonds at Si and SiC under SiO₂, HSE06 was 0.58 eV off on average (28% of the gap). That failed our check, as it did no better between like cases than predicting no change. On Si its +1/0 levels were on average 0.31 eV too low (28%), and its 0/−1 levels 0.13 eV too high (12%). On SiC those of a C adatom over a second-layer C, which may not be the measured centre, were 2.01 eV too high (62%). Against 46 measured levels of main-group defects in bulk crystals, placed in the middle of such stacks' channels, HSE06 gave a value for 43, and was 0.13 eV off on average (7% of the gap). That missed our marks, but beat predicting no change between like cases. Against 24 measured levels of transition metals placed likewise, HSE06 was 0.18 eV off on average (13% of the gap). That passed our check. Against 9 measured levels in insulators, which are less surely assigned, HSE06 gave a value for 7, and was 0.54 eV off on average (8% of the insulator's calculated gap), mostly too low. That missed our marks, but beat predicting no change between like cases. Against 36 measured valence offsets at insulators, HSE06 was 0.73 eV off on average (36% of their size), mostly too low. That missed our marks, but beat predicting no change between like cases. HSE06's isotropic hyperfine couplings were a median of 22% from 9 measured ones. That missed our marks, but beat predicting no change between like cases."], "members": [{"member": "H", "note": "At mid-gap HSE06 has the charge −1 when bare, and 0 with the passivant. Bare: In HSE06 these atoms have left their sites in the clean stack, by up to 2.7 Å: in charge +2 and +1, O105 and O218; in charge 0, O218. The energies and levels of such a charge include that rearrangement. With the passivant: In HSE06 these atoms have left their sites in the clean stack, by up to 2.7 Å: in charge +2, O105 and O218; in charge +1, O218. The energies and levels of such a charge include that rearrangement. With the passivant: In charge +2 and +1 the atoms ended in different forms in HSE06 and r²SCAN, so part of their difference is one of structure.", "HSE06": 4.63, "HISS": 4.72, "r²SCAN": 4.6}, {"member": "2 H", "note": "At mid-gap HSE06 has the charge −1 when bare, and −1 with the passivant. In HSE06's charge +1 the passivant has left the defect's own atoms, and bonds to O218 and O251. Bare: In HSE06 these atoms have left their sites in the clean stack, by up to 2.7 Å: in charge +2 and +1, O105 and O218; in charge 0, O218. The energies and levels of such a charge include that rearrangement. With the passivant: In HSE06 these atoms have left their sites in the clean stack, by up to 2.6 Å: in charge +3 and +2, O218. The energies and levels of such a charge include that rearrangement. With the passivant: In charge +1 the atoms ended in different forms in HSE06 and r²SCAN, so part of their difference is one of structure.", "HSE06": 8.88, "HISS": 9.15, "r²SCAN": 9.05}, {"member": "3 H", "note": "At mid-gap HSE06 has the charge −1 when bare, and 0 with the passivant. Bare: In HSE06 these atoms have left their sites in the clean stack, by up to 2.7 Å: in charge +2 and +1, O105 and O218; in charge 0, O218. The energies and levels of such a charge include that rearrangement. With the passivant: In charge 0 the atoms ended in different forms in HSE06 and r²SCAN, so part of their difference is one of structure.", "HSE06": 13.28, "HISS": 13.72, "r²SCAN": 13.05}], "agreement": {"margin": 0.05, "all methods": {"on_each_member's_sign": {"agree": 3, "disagree": 0}, "on_each_pair's_order": {"agree": 3, "disagree": 0}}, "HISS against HSE06": {"on_each_member's_sign": {"agree": 3, "disagree": 0}, "on_each_pair's_order": {"agree": 3, "disagree": 0}, "mean_difference": 0.267, "mean_absolute_difference_as_percent_of_the_mean_size": 3.0, "mean_absolute_difference_in_changes_between_members_as_percent_of_their_mean_size": 4.0}, "r²SCAN against HSE06": {"on_each_member's_sign": {"agree": 3, "disagree": 0}, "on_each_pair's_order": {"agree": 3, "disagree": 0}, "mean_difference": -0.03, "mean_absolute_difference_as_percent_of_the_mean_size": 1.6, "mean_absolute_difference_in_changes_between_members_as_percent_of_their_mean_size": 4.6}}}, {"quantity": "the energy that passivation takes up, in eV, with atoms exchanged with their elements and the Fermi level at mid-gap in amorphous In₃GaZn₂O₈", "methods_and_checks": ["Plane-wave PAW DFT, with waves that fade out about a cutoff of 510 eV and end at 561, the one k-point (¼, ¼, ¼) and 0.01 eV of Gaussian smearing. The meta-GGA r²SCAN and the screened hybrid HSE06 each relaxed all the atoms, at a fixed lattice. The learned potential PET-MAD proposed the forms. Each defect is in its lowest held charge, and a group such as OH is whole unless a note says otherwise. A layer's band edges are calculated apart, in the same functional on a k-mesh, and lined up by the potential at its inner atoms. They are the bulk material's, and lack a thin layer's confinement, though a monolayer's are those of the lone sheet. A crystal's have r²SCAN's shift from spin–orbit coupling, which nothing else has, and a glass's lie in the tails of its bands. Against 10 measured activation energies of H₂'s reaction with dangling bonds and of the H's loss, with zero-point terms, HSE06 was 0.35 eV off on average (16% of their size). That missed our marks, but beat predicting no change between like cases. The others' mean misses were: HISS 0.36 eV (17%), r²SCAN 0.39 eV (18%). At the Si and Ge of a channel, its barriers counted from H₂ in the gas were on average 0.33 eV too low (21%), and its energies to free an H atom 0.48 eV too high (18%). Some of the measured barriers count from H₂ dissolved in the oxide, which could move that first error by 0.1 eV (6%) either way. Those are all in Si, SiGe, SiC or SiO₂, and no other material's, passivant's or step's energy was checked. r²SCAN's anharmonic X–H stretches were on average 2.6% from 12 measured ones, some of them on free surfaces. That failed our check, as it did no better between like cases than predicting no change. Against 10 measured levels of dangling bonds at Si and SiC under SiO₂, HSE06 was 0.58 eV off on average (28% of the gap). That failed our check, as it did no better between like cases than predicting no change. On Si its +1/0 levels were on average 0.31 eV too low (28%), and its 0/−1 levels 0.13 eV too high (12%). On SiC those of a C adatom over a second-layer C, which may not be the measured centre, were 2.01 eV too high (62%). Against 46 measured levels of main-group defects in bulk crystals, placed in the middle of such stacks' channels, HSE06 gave a value for 43, and was 0.13 eV off on average (7% of the gap). That missed our marks, but beat predicting no change between like cases. Against 24 measured levels of transition metals placed likewise, HSE06 was 0.18 eV off on average (13% of the gap). That passed our check. Against 9 measured levels in insulators, which are less surely assigned, HSE06 gave a value for 7, and was 0.54 eV off on average (8% of the insulator's calculated gap), mostly too low. That missed our marks, but beat predicting no change between like cases. Against 36 measured valence offsets at insulators, HSE06 was 0.73 eV off on average (36% of their size), mostly too low. That missed our marks, but beat predicting no change between like cases. HSE06's isotropic hyperfine couplings were a median of 22% from 9 measured ones. That missed our marks, but beat predicting no change between like cases."], "members": [{"member": "H", "note": "At mid-gap HSE06 has the charge −1 when bare, and 0 with the passivant. Bare: In HSE06 these atoms have left their sites in the clean stack, by up to 2.7 Å: in charge +2 and +1, O105 and O218; in charge 0, O218. The energies and levels of such a charge include that rearrangement. With the passivant: In HSE06 these atoms have left their sites in the clean stack, by up to 2.7 Å: in charge +2, O105 and O218; in charge +1, O218. The energies and levels of such a charge include that rearrangement. With the passivant: In charge +2 and +1 the atoms ended in different forms in HSE06 and r²SCAN, so part of their difference is one of structure.", "HSE06": -2.37, "HISS": -2.45, "r²SCAN": -2.27}, {"member": "2 H", "note": "At mid-gap HSE06 has the charge −1 when bare, and −1 with the passivant. In HSE06's charge +1 the passivant has left the defect's own atoms, and bonds to O218 and O251. Bare: In HSE06 these atoms have left their sites in the clean stack, by up to 2.7 Å: in charge +2 and +1, O105 and O218; in charge 0, O218. The energies and levels of such a charge include that rearrangement. With the passivant: In HSE06 these atoms have left their sites in the clean stack, by up to 2.6 Å: in charge +3 and +2, O218. The energies and levels of such a charge include that rearrangement. With the passivant: In charge +1 the atoms ended in different forms in HSE06 and r²SCAN, so part of their difference is one of structure.", "HSE06": -4.35, "HISS": -4.62, "r²SCAN": -4.38}, {"member": "3 H", "note": "At mid-gap HSE06 has the charge −1 when bare, and 0 with the passivant. Bare: In HSE06 these atoms have left their sites in the clean stack, by up to 2.7 Å: in charge +2 and +1, O105 and O218; in charge 0, O218. The energies and levels of such a charge include that rearrangement. With the passivant: In charge 0 the atoms ended in different forms in HSE06 and r²SCAN, so part of their difference is one of structure.", "HSE06": -6.48, "HISS": -6.93, "r²SCAN": -6.05}], "agreement": {"margin": 0.05, "all methods": {"on_each_member's_sign": {"agree": 3, "disagree": 0}, "on_each_pair's_order": {"agree": 3, "disagree": 0}}, "HISS against HSE06": {"on_each_member's_sign": {"agree": 3, "disagree": 0}, "on_each_pair's_order": {"agree": 3, "disagree": 0}, "mean_difference": -0.267, "mean_absolute_difference_as_percent_of_the_mean_size": 6.1, "mean_absolute_difference_in_changes_between_members_as_percent_of_their_mean_size": 9.0}, "r²SCAN against HSE06": {"on_each_member's_sign": {"agree": 3, "disagree": 0}, "on_each_pair's_order": {"agree": 3, "disagree": 0}, "mean_difference": 0.167, "mean_absolute_difference_as_percent_of_the_mean_size": 4.2, "mean_absolute_difference_in_changes_between_members_as_percent_of_their_mean_size": 11.2}}}, {"quantity": "the level +2/+1 with the passivant, in eV over the valence edge of amorphous In₃GaZn₂O₈", "methods_and_checks": ["Plane-wave PAW DFT, with waves that fade out about a cutoff of 510 eV and end at 561, the one k-point (¼, ¼, ¼) and 0.01 eV of Gaussian smearing. The meta-GGA r²SCAN and the screened hybrid HSE06 each relaxed all the atoms, at a fixed lattice. The learned potential PET-MAD proposed the forms. Each defect is in its lowest held charge, and a group such as OH is whole unless a note says otherwise. A layer's band edges are calculated apart, in the same functional on a k-mesh, and lined up by the potential at its inner atoms. They are the bulk material's, and lack a thin layer's confinement, though a monolayer's are those of the lone sheet. A crystal's have r²SCAN's shift from spin–orbit coupling, which nothing else has, and a glass's lie in the tails of its bands. Against 10 measured activation energies of H₂'s reaction with dangling bonds and of the H's loss, with zero-point terms, HSE06 was 0.35 eV off on average (16% of their size). That missed our marks, but beat predicting no change between like cases. The others' mean misses were: HISS 0.36 eV (17%), r²SCAN 0.39 eV (18%). At the Si and Ge of a channel, its barriers counted from H₂ in the gas were on average 0.33 eV too low (21%), and its energies to free an H atom 0.48 eV too high (18%). Some of the measured barriers count from H₂ dissolved in the oxide, which could move that first error by 0.1 eV (6%) either way. Those are all in Si, SiGe, SiC or SiO₂, and no other material's, passivant's or step's energy was checked. r²SCAN's anharmonic X–H stretches were on average 2.6% from 12 measured ones, some of them on free surfaces. That failed our check, as it did no better between like cases than predicting no change. Against 10 measured levels of dangling bonds at Si and SiC under SiO₂, HSE06 was 0.58 eV off on average (28% of the gap). That failed our check, as it did no better between like cases than predicting no change. On Si its +1/0 levels were on average 0.31 eV too low (28%), and its 0/−1 levels 0.13 eV too high (12%). On SiC those of a C adatom over a second-layer C, which may not be the measured centre, were 2.01 eV too high (62%). Against 46 measured levels of main-group defects in bulk crystals, placed in the middle of such stacks' channels, HSE06 gave a value for 43, and was 0.13 eV off on average (7% of the gap). That missed our marks, but beat predicting no change between like cases. Against 24 measured levels of transition metals placed likewise, HSE06 was 0.18 eV off on average (13% of the gap). That passed our check. Against 9 measured levels in insulators, which are less surely assigned, HSE06 gave a value for 7, and was 0.54 eV off on average (8% of the insulator's calculated gap), mostly too low. That missed our marks, but beat predicting no change between like cases. Against 36 measured valence offsets at insulators, HSE06 was 0.73 eV off on average (36% of their size), mostly too low. That missed our marks, but beat predicting no change between like cases. HSE06's isotropic hyperfine couplings were a median of 22% from 9 measured ones. That missed our marks, but beat predicting no change between like cases."], "members": [{"member": "H", "note": "Bare: In HSE06 these atoms have left their sites in the clean stack, by up to 2.7 Å: in charge +2 and +1, O105 and O218; in charge 0, O218. The energies and levels of such a charge include that rearrangement. With the passivant: In HSE06 these atoms have left their sites in the clean stack, by up to 2.7 Å: in charge +2, O105 and O218; in charge +1, O218. The energies and levels of such a charge include that rearrangement. With the passivant: In charge +2 and +1 the atoms ended in different forms in HSE06 and r²SCAN, so part of their difference is one of structure.", "HSE06": 0.71, "HISS": 1.1, "TASK": 0.12, "r²SCAN": -0.07}, {"member": "2 H", "note": "In HSE06's charge +1 the passivant has left the defect's own atoms, and bonds to O218 and O251. Bare: In HSE06 these atoms have left their sites in the clean stack, by up to 2.7 Å: in charge +2 and +1, O105 and O218; in charge 0, O218. The energies and levels of such a charge include that rearrangement. With the passivant: In HSE06 these atoms have left their sites in the clean stack, by up to 2.6 Å: in charge +3 and +2, O218. The energies and levels of such a charge include that rearrangement. With the passivant: In charge +1 the atoms ended in different forms in HSE06 and r²SCAN, so part of their difference is one of structure.", "HSE06": 0.39, "HISS": 0.67, "TASK": -0.07, "r²SCAN": -0.29}], "agreement": {"margin": 0.05, "HISS against HSE06": {"on_each_member's_sign": {"agree": 2, "disagree": 0}, "on_each_pair's_order": {"agree": 1, "disagree": 0}, "mean_difference": 0.335, "mean_absolute_difference_as_percent_of_the_mean_size": 60.9, "mean_absolute_difference_in_changes_between_members_as_percent_of_their_mean_size": 34.4}, "TASK against HSE06": {"on_each_member's_sign": {"agree": 1, "disagree": 1}, "on_each_pair's_order": {"agree": 1, "disagree": 0}, "mean_difference": -0.525, "mean_absolute_difference_as_percent_of_the_mean_size": 95.5, "mean_absolute_difference_in_changes_between_members_as_percent_of_their_mean_size": 40.6}, "r²SCAN against HSE06": {"on_each_member's_sign": {"agree": 0, "disagree": 2}, "on_each_pair's_order": {"agree": 1, "disagree": 0}, "mean_difference": -0.73, "mean_absolute_difference_as_percent_of_the_mean_size": 132.7, "mean_absolute_difference_in_changes_between_members_as_percent_of_their_mean_size": 31.3}}}, {"quantity": "the level +1/0 with the passivant, in eV over the valence edge of amorphous In₃GaZn₂O₈", "methods_and_checks": ["Plane-wave PAW DFT, with waves that fade out about a cutoff of 510 eV and end at 561, the one k-point (¼, ¼, ¼) and 0.01 eV of Gaussian smearing. The meta-GGA r²SCAN and the screened hybrid HSE06 each relaxed all the atoms, at a fixed lattice. The learned potential PET-MAD proposed the forms. Each defect is in its lowest held charge, and a group such as OH is whole unless a note says otherwise. A layer's band edges are calculated apart, in the same functional on a k-mesh, and lined up by the potential at its inner atoms. They are the bulk material's, and lack a thin layer's confinement, though a monolayer's are those of the lone sheet. A crystal's have r²SCAN's shift from spin–orbit coupling, which nothing else has, and a glass's lie in the tails of its bands. Against 10 measured activation energies of H₂'s reaction with dangling bonds and of the H's loss, with zero-point terms, HSE06 was 0.35 eV off on average (16% of their size). That missed our marks, but beat predicting no change between like cases. The others' mean misses were: HISS 0.36 eV (17%), r²SCAN 0.39 eV (18%). At the Si and Ge of a channel, its barriers counted from H₂ in the gas were on average 0.33 eV too low (21%), and its energies to free an H atom 0.48 eV too high (18%). Some of the measured barriers count from H₂ dissolved in the oxide, which could move that first error by 0.1 eV (6%) either way. Those are all in Si, SiGe, SiC or SiO₂, and no other material's, passivant's or step's energy was checked. r²SCAN's anharmonic X–H stretches were on average 2.6% from 12 measured ones, some of them on free surfaces. That failed our check, as it did no better between like cases than predicting no change. Against 10 measured levels of dangling bonds at Si and SiC under SiO₂, HSE06 was 0.58 eV off on average (28% of the gap). That failed our check, as it did no better between like cases than predicting no change. On Si its +1/0 levels were on average 0.31 eV too low (28%), and its 0/−1 levels 0.13 eV too high (12%). On SiC those of a C adatom over a second-layer C, which may not be the measured centre, were 2.01 eV too high (62%). Against 46 measured levels of main-group defects in bulk crystals, placed in the middle of such stacks' channels, HSE06 gave a value for 43, and was 0.13 eV off on average (7% of the gap). That missed our marks, but beat predicting no change between like cases. Against 24 measured levels of transition metals placed likewise, HSE06 was 0.18 eV off on average (13% of the gap). That passed our check. Against 9 measured levels in insulators, which are less surely assigned, HSE06 gave a value for 7, and was 0.54 eV off on average (8% of the insulator's calculated gap), mostly too low. That missed our marks, but beat predicting no change between like cases. Against 36 measured valence offsets at insulators, HSE06 was 0.73 eV off on average (36% of their size), mostly too low. That missed our marks, but beat predicting no change between like cases. HSE06's isotropic hyperfine couplings were a median of 22% from 9 measured ones. That missed our marks, but beat predicting no change between like cases."], "members": [{"member": "H", "note": "Bare: In HSE06 these atoms have left their sites in the clean stack, by up to 2.7 Å: in charge +2 and +1, O105 and O218; in charge 0, O218. The energies and levels of such a charge include that rearrangement. With the passivant: In HSE06 these atoms have left their sites in the clean stack, by up to 2.7 Å: in charge +2, O105 and O218; in charge +1, O218. The energies and levels of such a charge include that rearrangement. With the passivant: In charge +2 and +1 the atoms ended in different forms in HSE06 and r²SCAN, so part of their difference is one of structure.", "HSE06": 0.76, "HISS": 1.29, "TASK": -0.26, "r²SCAN": -0.26}, {"member": "2 H", "note": "In HSE06 these two charges are never the lowest together. In HSE06's charge +1 the passivant has left the defect's own atoms, and bonds to O218 and O251. Bare: In HSE06 these atoms have left their sites in the clean stack, by up to 2.7 Å: in charge +2 and +1, O105 and O218; in charge 0, O218. The energies and levels of such a charge include that rearrangement. With the passivant: In HSE06 these atoms have left their sites in the clean stack, by up to 2.6 Å: in charge +3 and +2, O218. The energies and levels of such a charge include that rearrangement. With the passivant: In charge +1 the atoms ended in different forms in HSE06 and r²SCAN, so part of their difference is one of structure.", "HSE06": 1.26, "HISS": 1.79, "TASK": -0.47, "r²SCAN": -0.18}], "agreement": {"margin": 0.05, "HISS against HSE06": {"on_each_member's_sign": {"agree": 2, "disagree": 0}, "on_each_pair's_order": {"agree": 1, "disagree": 0}, "mean_difference": 0.53, "mean_absolute_difference_as_percent_of_the_mean_size": 52.5, "mean_absolute_difference_in_changes_between_members_as_percent_of_their_mean_size": 0.0}, "TASK against HSE06": {"on_each_member's_sign": {"agree": 0, "disagree": 2}, "on_each_pair's_order": {"agree": 0, "disagree": 1}, "mean_difference": -1.38, "mean_absolute_difference_as_percent_of_the_mean_size": 136.1, "mean_absolute_difference_in_changes_between_members_as_percent_of_their_mean_size": 142.0}, "r²SCAN against HSE06": {"on_each_member's_sign": {"agree": 0, "disagree": 2}, "on_each_pair's_order": {"agree": 1, "disagree": 0}, "mean_difference": -1.23, "mean_absolute_difference_as_percent_of_the_mean_size": 121.8, "mean_absolute_difference_in_changes_between_members_as_percent_of_their_mean_size": 84.0}}}, {"quantity": "the level 0/−1 with the passivant, in eV over the valence edge of amorphous In₃GaZn₂O₈", "methods_and_checks": ["Plane-wave PAW DFT, with waves that fade out about a cutoff of 510 eV and end at 561, the one k-point (¼, ¼, ¼) and 0.01 eV of Gaussian smearing. The meta-GGA r²SCAN and the screened hybrid HSE06 each relaxed all the atoms, at a fixed lattice. The learned potential PET-MAD proposed the forms. Each defect is in its lowest held charge, and a group such as OH is whole unless a note says otherwise. A layer's band edges are calculated apart, in the same functional on a k-mesh, and lined up by the potential at its inner atoms. They are the bulk material's, and lack a thin layer's confinement, though a monolayer's are those of the lone sheet. A crystal's have r²SCAN's shift from spin–orbit coupling, which nothing else has, and a glass's lie in the tails of its bands. Against 10 measured activation energies of H₂'s reaction with dangling bonds and of the H's loss, with zero-point terms, HSE06 was 0.35 eV off on average (16% of their size). That missed our marks, but beat predicting no change between like cases. The others' mean misses were: HISS 0.36 eV (17%), r²SCAN 0.39 eV (18%). At the Si and Ge of a channel, its barriers counted from H₂ in the gas were on average 0.33 eV too low (21%), and its energies to free an H atom 0.48 eV too high (18%). Some of the measured barriers count from H₂ dissolved in the oxide, which could move that first error by 0.1 eV (6%) either way. Those are all in Si, SiGe, SiC or SiO₂, and no other material's, passivant's or step's energy was checked. r²SCAN's anharmonic X–H stretches were on average 2.6% from 12 measured ones, some of them on free surfaces. That failed our check, as it did no better between like cases than predicting no change. Against 10 measured levels of dangling bonds at Si and SiC under SiO₂, HSE06 was 0.58 eV off on average (28% of the gap). That failed our check, as it did no better between like cases than predicting no change. On Si its +1/0 levels were on average 0.31 eV too low (28%), and its 0/−1 levels 0.13 eV too high (12%). On SiC those of a C adatom over a second-layer C, which may not be the measured centre, were 2.01 eV too high (62%). Against 46 measured levels of main-group defects in bulk crystals, placed in the middle of such stacks' channels, HSE06 gave a value for 43, and was 0.13 eV off on average (7% of the gap). That missed our marks, but beat predicting no change between like cases. Against 24 measured levels of transition metals placed likewise, HSE06 was 0.18 eV off on average (13% of the gap). That passed our check. Against 9 measured levels in insulators, which are less surely assigned, HSE06 gave a value for 7, and was 0.54 eV off on average (8% of the insulator's calculated gap), mostly too low. That missed our marks, but beat predicting no change between like cases. Against 36 measured valence offsets at insulators, HSE06 was 0.73 eV off on average (36% of their size), mostly too low. That missed our marks, but beat predicting no change between like cases. HSE06's isotropic hyperfine couplings were a median of 22% from 9 measured ones. That missed our marks, but beat predicting no change between like cases."], "members": [{"member": "H", "note": "In HSE06 these two charges are never the lowest together. Bare: In HSE06 these atoms have left their sites in the clean stack, by up to 2.7 Å: in charge +2 and +1, O105 and O218; in charge 0, O218. The energies and levels of such a charge include that rearrangement. With the passivant: In HSE06 these atoms have left their sites in the clean stack, by up to 2.7 Å: in charge +2, O105 and O218; in charge +1, O218. The energies and levels of such a charge include that rearrangement. With the passivant: In charge +2 and +1 the atoms ended in different forms in HSE06 and r²SCAN, so part of their difference is one of structure.", "HSE06": 1.78, "HISS": 2.29, "TASK": 0.52, "r²SCAN": 0.62}, {"member": "2 H", "note": "In HSE06 these two charges are never the lowest together. In HSE06's charge +1 the passivant has left the defect's own atoms, and bonds to O218 and O251. Bare: In HSE06 these atoms have left their sites in the clean stack, by up to 2.7 Å: in charge +2 and +1, O105 and O218; in charge 0, O218. The energies and levels of such a charge include that rearrangement. With the passivant: In HSE06 these atoms have left their sites in the clean stack, by up to 2.6 Å: in charge +3 and +2, O218. The energies and levels of such a charge include that rearrangement. With the passivant: In charge +1 the atoms ended in different forms in HSE06 and r²SCAN, so part of their difference is one of structure.", "HSE06": 0.55, "HISS": 1.02, "TASK": -0.29, "r²SCAN": -0.06}], "agreement": {"margin": 0.05, "HISS against HSE06": {"on_each_member's_sign": {"agree": 2, "disagree": 0}, "on_each_pair's_order": {"agree": 1, "disagree": 0}, "mean_difference": 0.49, "mean_absolute_difference_as_percent_of_the_mean_size": 42.1, "mean_absolute_difference_in_changes_between_members_as_percent_of_their_mean_size": 3.3}, "TASK against HSE06": {"on_each_member's_sign": {"agree": 1, "disagree": 1}, "on_each_pair's_order": {"agree": 1, "disagree": 0}, "mean_difference": -1.05, "mean_absolute_difference_as_percent_of_the_mean_size": 90.1, "mean_absolute_difference_in_changes_between_members_as_percent_of_their_mean_size": 34.1}, "r²SCAN against HSE06": {"on_each_member's_sign": {"agree": 1, "disagree": 1}, "on_each_pair's_order": {"agree": 1, "disagree": 0}, "mean_difference": -0.885, "mean_absolute_difference_as_percent_of_the_mean_size": 76.0, "mean_absolute_difference_in_changes_between_members_as_percent_of_their_mean_size": 44.7}}}]}